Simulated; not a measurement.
{"formula": "Rb6O2Se", "space_group": "P31m", "property": "phonon spectrum", "method": {"name": "harmonic phonons by finite displacements in r²SCAN+rVV10", "program": "The DFT code for the forces and phonopy 4.13 for the interpolation, with our own scripts for the force constants and sums", "known_error": "In our tests of r²SCAN on insulators without moments, the highest optical frequency at Γ, without any longitudinal shift, was typically 1.3% from the measured one (91 crystals) and the entropy at 298 K 1.2% (62), with nine in ten within about 6 and 4%, but one soft polar mode was 30% too low."}, "notes": ["The force constants are from frozen waves at 4 distinct wavevectors, on a superlattice that is at least 11 Å across.", "The LO–TO splitting is from Born charges and ε∞ found by perturbation theory with r²SCAN.", "The optical frequencies at Γ are without the shift of the longitudinal modes.", "The sums over the modes are given whether or not the crystal survives to each temperature, and leave out anharmonicity and thermal expansion.", "An instability between the calculated wavevectors could be missed, as could a weak one to a uniform strain.", "The Debye temperature is that of a Debye spectrum with the same mean frequency, and can lie far from the usual one, which rests on the sound waves.", "The dispersion's lines are in the reciprocal axes of the conventional cell, and run from Γ up to the wave that doubles the primitive cell. A point with * is interpolated, which is least sure for the lowest branches, and can make a real mode imaginary. At ζ = 0 the longitudinal modes have their shift for that direction.", "The remaining notes are on the crystal's structure and ground state.", "The gap in r²SCAN+rVV10 is typically 20 to 30% too narrow, by our tests."], "caution": "The crystal's structure or ground state is in some doubt; see the notes after the results.", "values": {"has_imaginary_modes": false, "highest_frequency_cm-1": 315, "optical_frequencies_at_gamma_cm-1": [55, 56, 56, 68, 69, 69, 76, 76, 81, 88, 91, 91, 104, 110, 110, 123, 123, 135, 176, 226, 226, 236, 269, 269], "highest_longitudinal_frequency_at_gamma_cm-1": 308, "frequencies_at_zone_boundary_cm-1": {"L": [20, 36, 43, 50, 51, 54, 56, 62, 69, 72, 76, 81, 88, 91, 92, 104, 111, 112, 126, 131, 136, 209, 211, 239, 249, 272, 279], "A": [28, 28, 41, 44, 44, 68, 73, 73, 74, 76, 76, 79, 82, 82, 92, 104, 104, 107, 131, 131, 137, 165, 228, 228, 262, 262, 296], "M": [31, 36, 36, 46, 57, 57, 62, 67, 69, 76, 79, 79, 82, 84, 88, 106, 108, 112, 125, 132, 136, 190, 203, 221, 254, 282, 315]}, "dispersion_cm-1": {"(ζ, 0, 0)": {"ζ = 0": [0, 0, 0, 55, 56, 56, 68, 69, 69, 76, 77, 81, 88, 91, 93, 104, 110, 114, 123, 126, 135, 176, 226, 236, 267, 269, 308], "ζ = 1/4*": [18, 21, 35, 45, 56, 59, 66, 70, 72, 72, 76, 81, 82, 86, 94, 105, 111, 112, 125, 127, 137, 180, 218, 227, 260, 277, 312], "ζ = 1/2": [31, 36, 36, 46, 57, 57, 62, 67, 69, 76, 79, 79, 82, 84, 88, 106, 108, 112, 125, 132, 136, 190, 203, 221, 254, 282, 315]}, "(ζ, ζ, 0)": {"ζ = 0": [0, 0, 0, 55, 56, 56, 68, 69, 69, 76, 77, 81, 88, 91, 93, 104, 110, 114, 123, 126, 135, 176, 226, 236, 267, 269, 308], "ζ = 1/3*": [35, 35, 42, 44, 44, 52, 64, 64, 67, 76, 83, 83, 88, 92, 93, 93, 108, 108, 127, 133, 133, 199, 199, 209, 272, 272, 315], "ζ = 1/2": [31, 36, 36, 46, 57, 57, 62, 67, 69, 76, 79, 79, 82, 84, 88, 106, 108, 112, 125, 132, 136, 190, 203, 221, 254, 282, 315]}, "(0, 0, ζ)": {"ζ = 0": [0, 0, 0, 55, 56, 56, 69, 69, 69, 76, 76, 81, 91, 91, 99, 104, 110, 110, 123, 123, 136, 176, 226, 226, 269, 269, 290], "ζ = 1/4*": [19, 19, 29, 50, 50, 65, 68, 70, 70, 78, 78, 80, 87, 87, 97, 105, 105, 105, 128, 128, 136, 171, 227, 227, 265, 265, 293], "ζ = 1/2": [28, 28, 41, 44, 44, 68, 73, 73, 74, 76, 76, 79, 82, 82, 92, 104, 104, 107, 131, 131, 137, 165, 228, 228, 262, 262, 296]}}, "density_of_states": {"bin_width_cm-1": 20, "percent_of_modes": [1, 8, 14, 18, 15, 11, 11, 0, 1, 2, 4, 4, 2, 6, 2, 1]}, "mean_frequency_cm-1": 116, "mean_frequency_by_element_cm-1": {"Rb": 81, "O": 230, "Se": 91}, "debye_temperature_of_the_mean_frequency_K": 222, "widest_gap_cm-1": 28, "branch_groups": [{"branches": 18, "range_cm-1": [0, 115], "kinetic_energy_percent": {"Rb": 83, "Se": 15}}, {"branches": 3, "range_cm-1": [123, 137], "kinetic_energy_percent": {"Rb": 88, "Se": 11}}, {"branches": 6, "range_cm-1": [165, 315], "kinetic_energy_percent": {"O": 92}}], "zero_point_energy_meV_per_atom": 21.5, "vibrational_free_energy_meV_per_atom": {"50 K": 20, "100 K": 12, "200 K": -18, "298 K": -60, "600 K": -231, "1000 K": -517}, "vibrational_entropy_J_per_K_mol_atoms": {"50 K": 9.4, "100 K": 20.8, "200 K": 35.7, "298 K": 45.2, "600 K": 62.3, "1000 K": 74.9}, "isochoric_heat_capacity_J_per_K_mol_atoms": {"50 K": 13.1, "100 K": 19.4, "200 K": 23.1, "298 K": 24.1, "600 K": 24.7, "1000 K": 24.9}, "isochoric_specific_heat_at_298_K_J_per_g_K": 0.347, "mean_on_site_force_constant_N_per_m": {"Rb": 41, "O": 54, "Se": 44}, "rms_displacement_along_one_axis_at_298_K_Å": {"Rb": 0.173, "O": 0.175, "Se": 0.157}, "rms_displacement_along_one_axis_at_0_K_Å": {"Rb": 0.056, "O": 0.076, "Se": 0.054}, "rms_displacement_by_axis_at_298_K_Å": {"Rb": {"c": 0.187, "perpendicular to c": 0.166}, "O": {"c": 0.219, "perpendicular to c": 0.149}, "Se": {"c": 0.15, "perpendicular to c": 0.16}}}, "structure": {"cell": {"a": 7.327, "c": 5.838}, "sites": [["Rb", "3c", 0.2962, 0, 0], ["Rb", "3c", 0.5453, 0, 0.4549], ["O", "2b", "1/3", "2/3", 0.1616], ["Se", "1a", 0, 0, 0.5098]], "relaxed_in": "r²SCAN+rVV10", "starting_structure": "a calculated one, made by putting other elements into a structure from the Materials Project or the Crystallography Open Database and relaxing it with the learned potential PET-OMat"}, "ground_state": {"method": "r²SCAN+rVV10", "program": "dft", "energy_above_hull_meV_per_atom": 33, "magnetic_order": "none"}, "notes_on_the_results": {"notes": ["The zone's boundary is listed only where a wave doubles the cell. The softest mode there has 77% of its kinetic energy on Rb and 16% on Se. Rb moves furthest.", "The remaining notes are on the crystal's structure and ground state.", "The crystal's relaxation moved far from the starting structure."]}, "run_times": {"this_property": ["r²SCAN+rVV10 single point (9 atoms, 96 k-points): 9 s on 4 vCPUs (AMD EPYC).", "r²SCAN+rVV10 single point, 48 runs: from 6 s (9 atoms, 96 k-points) to 53 s (18 atoms, 48 k-points) on 16 vCPUs, summing to 8.8 min.", "r²SCAN DFPT permittivity and Born charges with their ground state (9 atoms, 80 k-points, further k-points of its own for the field's response): 9 s on 16 vCPUs (AMD EPYC).", "phonopy, phonon spectrum and thermal properties from given force constants (9 atoms): 3 s on 4 vCPUs (AMD EPYC).", "phonopy, phonon density of states from given force constants (9 atoms): 2 s on 4 vCPUs (AMD EPYC).", "phonopy, phonon dispersion from given force constants (9 atoms): 1 s on 4 vCPUs (AMD EPYC).", "Together these used 2.4 vCPU-hours."]}}